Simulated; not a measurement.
{"formula": "AuGa2", "space_group": "Fm-3m", "property": "core-level shift in X-ray photoemission", "of": {"line": "Ga 2p", "reference": "gallium, in space group 64"}, "method": {"name": "r²SCAN without spin–orbit coupling, with a core electron lifted to the Fermi level on one atom in a supercell of 24 atoms, and the valence electrons relaxed (ΔSCF). Our own script subtracts the reference crystal's result", "program": "VASP 6.6.1", "known_error": "In our tests on 43 lines of metals it missed the measured shifts by 0.3 eV on average, and Pd's and Pt's in intermetallics were about 0.6 too high."}, "notes": ["A positive shift is a higher binding energy than the reference's. The initial-state part is from the level's depth in the ground state, and the screening part is positive where the hole is screened less well than in the reference. Satellites, vibrations and surfaces are left out.", "The level's depth is from the crystal's own cell, and the screening part from two runs of the supercell with the same settings, with the hole and without. There the hole's atom is a species of its own, and the others may have softer PAW files.", "The reference was calculated at its measured structure."], "structure": {"cell": {"a": 6.099}, "sites": [["Au", "4a", 0, 0, 0], ["Ga", "8c", 0.25, 0.25, 0.25]], "relaxed_in": "r²SCAN", "starting_structure": "a measured one from the Crystallography Open Database"}, "values": {"binding_energy_from_the_fermi_level_eV": 1116.67, "binding_energy_shift_eV": 0.27, "initial_state_part_eV": 0.09, "screening_part_eV": 0.18, "counted_from": "the Fermi level", "reference_counted_from": "the Fermi level"}, "ground_state": {"method": "r²SCAN", "program": "our DFT code", "energy_above_hull_meV_per_atom": 0, "magnetic_order": "none"}, "run_times": {"this_property": ["VASP, r²SCAN ground state with its core levels, 2 runs: 43 s (3 atoms, 16×16×16 k-mesh) and 2.0 min (4 atoms, 2,700 k-points) on 16 vCPUs (AMD EPYC).", "VASP, r²SCAN ΔSCF core-level binding energy from a ground state and a core-hole run, 2 runs: 2.7 min (32 atoms, 36 k-points) and 3.5 min (24 atoms, 4×4×4 k-mesh) on 16 vCPUs (AMD EPYC).", "Together these used 2.4 vCPU-hours.", "Its runs, timed or not, include those on its reference."]}}